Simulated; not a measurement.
{"film": "amorphous Ga₂O₃", "defect": "an oxygen vacancy", "method": "Plane-wave PAW DFT in VASP 6.6.1, with the potentials In_d, Ga_d_GW, Zn, O and H, at 450 eV, in a periodic amorphous cell of about 72 metal atoms, made self-consistent at the one k-point (¼, ¼, ¼). Each run begins with a rough one in PBEsol, which in a charged cell gives a BRMIX warning, as it starts from neutral atoms. Every run is a single point at a structure that r²SCAN relaxed in our DFT code, in a cell that a learned potential had quenched. A defect's structure is a minimum from a search about one site. It needn't be the lowest there, nor its charge the stable one. The cell has one defect for about 100 O, and a uniform background cancels any charge. Its O are matched to the perfect film's by the least movement, which also names any vacant site, and a distance from the defect is from the nearest of that site and its H. r²SCAN and LAK are meta-GGAs, and HSE06 is a screened hybrid. A shift is a core electron's binding energy, as XPS sees it, less its element's mean in the perfect cell. An initial-state shift has no hole, and is that of the depth of r²SCAN's 1s level, for the metals too. A shift with the hole comes from the cost in total energy of taking an electron from one atom's O 1s, In 3d, Ga 2p or Zn 2p shell and out of the cell, while the valence electrons relax, without spin, and the atoms and the other core electrons are held. That cost less the 1s level's depth is set against its mean over eight O, or two atoms of that metal, drawn at random from the perfect cell, and the difference is added to the initial-state shift. A defect's cell is aligned with the perfect one on the levels of the half of the atoms that lie furthest from the defect. The atoms described are any hydroxyl's O, the nearest metal to any H on metal and, where electrons are trapped, the nearby metal or pair of metals whose spheres gain most s electrons in r²SCAN. Beside an H, those must also match the metals that hold the electrons in our DFT code. If that leaves no O or no metal, the most changed one is added, which is that within 4 Å whose 1s level the defect moves most, up or down. In, Ga and Zn count as bonded to O within 2.65, 2.35 and 2.5 Å, and to H within 2.45, 2.2 and 2.25, and H to O within 1.3.", "film's_making": "The film is modelled by 8 cubic, periodic and stoichiometric cells of 180 atoms, with no surface and no hydrogen of their own. A learned potential cooled each from a melt, at 10 K/ps from 1,900 to 700 K, at no pressure. r²SCAN relaxed the cells to zero pressure, though a cube keeps a shear stress of about 1 GPa, and aged them: it put a vacancy (neutral, and +2) or a proton at each O, or a hydride beside each metal atom, relaxed, undid that and relaxed again, and kept any form that was over 0.04 eV lower with no O–O or metal–metal bond. A wider search can still find lower ones. A sputtered or ALD film isn't made so, and its structure may differ.", "known_errors": "An initial-state shift can have the wrong sign beside a defect: in our first 450 or so defects, r²SCAN's hole added 0.4 to 1.0 eV at a hydroxyl, and took 0.3 to 1.0 eV from a metal with trapped electrons, 0.2 ± 0.1 from a hydride's metal and 0.1 ± 0.2 from an O beside a vacancy. Beside a charged defect that was alone, with no free carriers, the shifts would be roughly 0.2 eV higher for each positive charge and lower for each negative one, which can be 100% of them, and that isn't added. The few drawn atoms leave the zero of the shifts with a hole unsure by about 0.04 eV, or 8% of a shift of 0.5 eV. In five defects' cells, a cutoff of 600 eV or four k-points moved r²SCAN's shifts by at most 0.01 eV, or 2% of their mean size. Between gases, such shifts were within about 5% of those of PySCF with all electrons, though each metal had only two or three gases. No larger cell was tried, and no second code has repeated a film.", "lab_check": "Against hydroxyls' measured O 1s shifts in eight crystalline hydroxides and oxyhydroxides, r²SCAN's were 14% (0.16 eV) off on average, mostly too small, which passes our bar of 25%. LAK's and HSE06's were 12% off. In amorphous InGaZnO₄, ZnGa₂O₄ and ZnAl₂O₄, seven separations of O 1s from a metal's line, less the same in that metal's own oxide, were 92% (0.23 eV) off in r²SCAN, which misses that bar, though the sources themselves scatter by 0.1 to 0.3 eV. The shifts of metal–metal bonds in GaSe and InSe had the right sign and were 33% too small, but are too few for a test. No shift at a vacancy or a hydride was checked.", "series": "XPS shifts: oxygen vacancies in amorphous Ga₂O₃", "cell": {"name": "cell 1, site 80", "atoms_with_no_defect": "Ga72 O108", "side_Å": 12.95, "film's_density_g/cm³": 5.26}, "charge": "0", "metals_about_the_vacant_site_in_the_perfect_film": "Ga3", "atoms_within_4_Å_of_the_defect_or_described_below,_by_their_numbers_in_this_cell,_xyz_in_Å": "the vacant site: 0.00 0.00 0.00; Ga 57: -1.23 0.25 -0.21; Ga 18: 0.90 0.47 -1.40; O 101: -1.88 0.05 1.53; O 117: -1.97 -0.76 -1.59; O 163: 2.66 -0.90 0.37; O 110: -1.38 -2.48 0.76; Ga 13: -0.72 0.95 2.70; O 167: 0.77 -0.89 -2.71; O 162: -2.14 1.95 -0.63; O 103: 1.12 1.24 2.59; O 151: 0.12 1.99 -2.38; Ga 5: 2.49 0.12 1.93; O 119: 0.31 -1.33 2.87; Ga 70: -0.84 -1.69 -2.67; O 81: 2.66 0.70 -1.82; Ga 45: 0.13 -2.80 1.81; O 152: -1.24 2.69 2.13; O 146: 1.39 -3.38 0.64; Ga 64: -1.72 2.21 -2.47; Ga 12: -2.77 -1.62 1.93", "about_this_form": ["The film doesn't go back once this defect is undone, so its changes include a lasting rearrangement."], "atoms": [{"line": "O 1s of atom 101", "is": "the most changed O within 4 Å", "neighbours_(and_how_many_O_each_metal_has)": "Ga at 1.87 Å (3 O), Ga at 1.87 Å (4 O), Ga at 1.94 Å (5 O)", "from_the_defect_Å": 2.42, "in_the_perfect_film": "Ga at 1.86 Å (5 O), Ga at 1.90 Å (5 O), Ga at 1.92 Å (5 O)", "moved_from_there_Å": 0.38, "initial-state_shift_in_r²SCAN_eV": 0.66, "of_which_the_change_from_the_perfect_film_eV": 0.7, "shift_with_the_hole_eV": {"r²SCAN": 0.48, "LAK": 0.49, "HSE06": 0.5}}, {"line": "Ga 2p of atom 57", "is": "a metal with a share of the trapped electrons", "neighbours": "O at 1.87, 1.87 and 1.97 Å; nearest metal Ga at 2.45 Å", "from_the_defect_Å": 1.27, "in_the_perfect_film": "O at 1.86, 1.86, 1.95, 1.95 and 1.99 Å; nearest metal Ga at 2.93 Å", "moved_from_there_Å": 0.75, "s_electrons_gained_in_r²SCAN": 0.13, "initial-state_shift_in_r²SCAN_eV": 0.41, "of_which_the_change_from_the_perfect_film_eV": 0.57, "shift_with_the_hole_eV": {"r²SCAN": 0.01, "LAK": 0.02, "HSE06": -0.03}}, {"line": "Ga 2p of atom 18", "is": "a metal with a share of the trapped electrons", "neighbours": "O at 1.83, 1.89 and 1.97 Å; nearest metal Ga at 2.45 Å", "from_the_defect_Å": 1.73, "in_the_perfect_film": "O at 1.81, 1.83, 1.85 and 1.87 Å; nearest metal Ga at 3.08 Å", "moved_from_there_Å": 0.1, "s_electrons_gained_in_r²SCAN": 0.1, "initial-state_shift_in_r²SCAN_eV": 0.15, "of_which_the_change_from_the_perfect_film_eV": -0.01, "shift_with_the_hole_eV": {"r²SCAN": -0.25, "LAK": -0.26, "HSE06": -0.3}}], "other_atoms_within_4_Å": {"columns": "the atom (and its neighbours), its distance from the defect in Å, its initial-state shift in r²SCAN, and the change in that from the perfect film, in eV", "rows": ["O 117 (Ga3) 2.64 0.09 0.22", "O 163 (Ga3) 2.83 0.03 -0.24", "O 110 (Ga3) 2.94 0.64 0.35", "Ga 13 (4 O, was 5 O) 2.95 0.51 0.39", "O 167 (Ga3) 2.96 0.27 -0.15", "O 162 (Ga3) 2.96 0.63 0.20", "O 103 (Ga3) 3.08 0.52 0.31", "O 151 (Ga3) 3.11 0.35 -0.37", "Ga 5 (4 O) 3.16 0.26 -0.01", "O 119 (Ga2, was Ga3) 3.17 0.12 0.13", "Ga 70 (4 O) 3.27 0.06 0.04", "O 81 (Ga3) 3.30 -0.27 -0.32", "Ga 45 (4 O, was 5 O) 3.34 0.33 0.12", "O 152 (Ga3) 3.65 0.80 0.41", "O 146 (Ga3) 3.71 0.69 0.43", "Ga 64 (4 O) 3.73 0.57 -0.10", "Ga 12 (5 O) 3.75 0.47 0.45"]}, "initial-state_shifts_in_r²SCAN_of_the_cell's_107_O": {"mean_change_from_the_perfect_film_of_the_12_within_4_Å_eV": 0.14, "greatest_eV": {"here": 0.81, "at_the_same_sites_in_the_perfect_film": 0.75}, "number_over_+0.8_eV": {"here": 1, "at_the_same_sites_in_the_perfect_film": 0}}, "mean_seconds_for_one_hole_on_16_vCPUs,_with_the_last_two_starting_from_r²SCAN's_orbitals": {"the start in PBEsol": 434, "r²SCAN": 436, "LAK": 441, "HSE06": 2805}, "run_times": ["r²SCAN ground state, with core levels and field gradients, in VASP, 2 runs (179 to 180 atoms): 492 to 582 s each on 16 vCPUs (AMD EPYC, Intel Xeon).", "single points with a core hole in r²SCAN, then LAK, then HSE06, in VASP, 3 runs (179 atoms): 4,031 to 4,279 s each on 16 vCPUs (AMD EPYC).", "LAK ground state, with core levels and field gradients, in VASP (179 atoms): 716 s on 16 vCPUs (Intel Xeon).", "HSE06 ground state, with core levels and field gradients, in VASP (179 atoms): 3,768 s on 16 vCPUs (AMD EPYC)."]}